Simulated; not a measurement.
{"formula": "RhCu2", "space_group": "P-3m1", "property": "magnetic ground state among collinear orders", "method": {"name": "r²SCAN", "program": "dft", "known_error": "On metals with no moment on V to Ni or in an f shell in our tests, it told rightly whether a magnet has a net moment or is an antiferromagnet in 4 of 7, gave moments to 7 of 18 that have no magnetic order, and made weak magnets' moments several times too large. Its competing phases and elements may have used any of our builds. Put on one zero, their energies agreed within 0.13 meV per atom in nine of ten, but about one magnetic run in fifty ended in another state."}, "notes": ["The moments are spins alone, and a site's is that within a sphere whose radius is about 0.4 of its atom's shortest bond."], "caution": "Some of these results are doubtful; see the notes after them.", "structure": {"cell": {"a": 2.617, "c": 6.279}, "sites": [["Rh", "1a", 0, 0, 0], ["Cu", "2d", "1/3", "2/3", 0.3408]], "relaxed_in": "r²SCAN", "starting_structure": "a calculated one from the Alexandria database"}, "values": {"magnetic_order": "antiferromagnetic", "kind_of_order_is_decided_in_this_method": false, "net_moment_μB_per_formula_unit": 0.0, "site_moments_μB": {"Rh": [0.29, -0.29]}, "list_of_orders": [{"order": "the ground state's order (spins opposed in all of the Rh–Rh pairs at 6.29 Å)", "energy_meV_per_magnetic_atom": -0.7}, {"order": "parallel spins", "energy_meV_per_magnetic_atom": 0}, {"order": "no moments", "energy_meV_per_magnetic_atom": 4.4}]}, "ground_state": {"method": "r²SCAN", "program": "dft", "energy_above_hull_meV_per_atom": 34}, "notes_on_the_results": {"notes": ["By their coarse meshes of k-points, the list's energies can be several meV off.", "The magnetic order is undecided, since the lowest states are too close to rank with confidence. The values are for one of them. Spins are parallel out to 5.23 Å, and opposed in all of the Rh–Rh pairs at 6.28 Å and in all at 6.80 Å. The spins form alternating (001) layers, 6.3 Å apart. DFT often gives a metal weak moments that the real one lacks, so this one's may not be real.", "This is the lowest state found from six collinear starts. The list's distances and energies, per Rh, are from rougher runs with fewer k-points, on the structure relaxed from parallel spins. With the two compared states relaxed and with the full k-points, this state lies 0.7 meV per Rh below parallel spins."]}}